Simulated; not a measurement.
{"formula": "Ca6SnO8", "space_group": "Fm-3m", "property": "orbital make-up of the electronic states", "method": {"name": "r²SCAN, with Löwdin's projections of the states", "program": "our DFT code", "known_error": "In our tests on 61 crystals, our DFT code and VASP agreed within 0.05 eV on a centre and 1 point on a share nine times in ten, but another choice of orbitals often changes a share by 10 to 60% of itself, and typically moves a centre by 0.1 eV, or by 0.3 for an early metal's d and 0.7 for a metal's p."}, "notes": ["Our DFT code projects the states on free atoms' orbitals, made orthogonal by Löwdin's method, and our own script averages over energy, so counts and shares are approximate.", "A shell's centre is the mean energy of the middle 80% of its filled states, over all its element's atoms, and its marks are the means around their 10% and 90% points. Its count includes its share of the bonds, so a formally empty shell has one too.", "What a shell has below the lowest energy that is counted, as in the 2s bands of N, O and F, is left out, so its count can be short.", "Energies are from the valence-band top, and states are counted down to −12 eV, or −17 for Sn 5s. A shell may have gaps between its marks, so its centre is a mean and needn't be a level. Weight in a distant band can pull a mark far out, and the centre too.", "The shares of the highest filled and the lowest empty state are means over any states that are degenerate with them. Those within 0.3 eV can differ, since a flatter band nearby can outweigh that state.", "The empty d shell of Ca is projected on for the shares, and not for the counts.", "The d shell of Ca is wide enough to take in part of the neighbours' states, so its weight in the filled states can be too high.", "These states are calculated without spin–orbit coupling, which would split Sn 5p.", "The remaining notes are on the crystal's structure and ground state.", "The gap in r²SCAN is typically 20 to 30% too narrow, by our tests."], "caution": "Some of these results are doubtful; see the notes after them.", "values": {"filled_shells": {"Sn 5s": {"electrons_per_atom": 0.8, "centre_eV": -6.43, "lower_mark_eV": -16.6, "upper_mark_eV": -5.1}, "Sn 5p": {"electrons_per_atom": 1.0, "centre_eV": -2.71, "lower_mark_eV": -2.8, "upper_mark_eV": -2.5}, "O 2p": {"electrons_per_atom": 5.3, "centre_eV": -1.03, "lower_mark_eV": -2.6, "upper_mark_eV": -0.3}}, "shares_within_0.3_eV_of_the_valence_band_top_percent": {"O 2p": 94, "Ca 3d": 4, "the rest": 2}, "shares_within_0.3_eV_of_the_conduction_band_bottom_percent": {"Ca 3d": 22, "Sn 5s": 21, "O 2p": 7, "the rest": 50}, "shares_of_the_highest_filled_state_percent": {"O 2p": 98, "the rest": 2}, "shares_of_the_lowest_empty_state_percent": {"Ca 3d": 22, "Sn 5s": 21, "O 2p": 4, "the rest": 53}}, "structure": {"cell": {"a": 9.522}, "sites": [["Ca", "24d", 0, 0.25, 0.25], ["Sn", "4a", 0, 0, 0], ["O", "8c", 0.25, 0.25, 0.25], ["O", "24e", 0.2208, 0, 0]], "relaxed_in": "r²SCAN", "starting_structure": "a calculated one, made by putting other elements into a structure from the Materials Project or the Crystallography Open Database and relaxing it with the learned potential PET-OMat"}, "ground_state": {"method": "r²SCAN", "program": "our DFT code", "energy_above_hull_meV_per_atom": 14, "magnetic_order": "none"}, "notes_on_the_results": {"notes": ["The rest of the states lies in shells that aren't named, such as most elements' outer s, or in no orbital, as between the atoms. At the conduction-band bottom it is so large that the named shells are a poor description. Most metals' empty p shells aren't projected on, so their neighbours' counts and shares take in part of that weight."]}, "run_times": {"this_property": ["Our DFT code, r²SCAN single point with density of states, 2 runs (15 atoms, 5×5×5 k-mesh, 10×10×10 k-mesh for the density of states): 5 s each on 16 vCPUs (AMD EPYC).", "Of these, the runs added for the analysis of the shells used 80 vCPU-seconds.", "Of these, the runs added for the analysis of the band edges used 80 vCPU-seconds."]}}